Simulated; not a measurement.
{"formula": "CaAgScCl6", "space_group": "P-31c", "property": "relaxed structure and formation energy", "method": {"name": "r²SCAN+rVV10", "program": "dft"}, "notes": ["A learned potential took the relaxation's first steps, and DFT finished it. No distortion of lower symmetry was looked for, except any that an order of spins or orbitals brings, so the crystal may be unstable against one.", "The hull is built from a list of measured and predicted phases of these elements, in the same method. Most of those were relaxed by a learned potential and then loosely by DFT, which in a few left the potential's cell as it was.", "In our tests the cohesive energies of 22 transition metals missed by 0.4 eV per atom on average, and a compound carries its elements' errors in proportion.", "Our list of phases has no other structure of this formula, so none was compared.", "r²SCAN+rVV10 puts Cu's and Ag's filled d levels too high, so such a compound's gap is typically 1 to 2 eV too narrow, and can close."], "structure": {"cell": {"a": 6.658, "c": 11.63}, "sites": [["Ag", "2b", 0, 0, 0], ["Ca", "2c", "1/3", "2/3", 0.25], ["Sc", "2d", "2/3", "1/3", 0.25], ["Cl", "12i", 0.0258, 0.3606, 0.6271]], "relaxed_in": "r²SCAN+rVV10", "before_relaxation": {"source": "a calculated one from the Alexandria database", "space_group": "P-31c", "cell": {"a": 6.752, "c": 11.978}, "sites": [["Ag", "2b", 0, 0, 0], ["Ca", "2c", "1/3", "2/3", 0.25], ["Sc", "2d", "2/3", "1/3", 0.25], ["Cl", "12i", 0.0267, 0.363, 0.6301]]}}, "values": {"formation_energy_eV_per_atom": -2.187, "energy_above_hull_meV_per_atom": 15, "cohesive_energy_eV_per_atom": 4.13, "band_gap_eV": 3.17, "gap_is_direct": false, "least_direct_gap_eV": 3.22, "density_g_per_cm3": 3.02, "volume_Å3_per_atom": 24.81, "magnetic_order": "none", "dimensions_of_bonding": 3, "is_polar": false, "nearest_neighbours_Å": {"Sc–Cl": 2.49, "Ca–Cl": 2.71, "Ag–Cl": 2.75}, "neighbours": {"Ag": "6 Cl at 2.75 Å [AgCl₆ octahedron, angles 86 to 94°]", "Ca": "6 Cl at 2.71 Å [CaCl₆ octahedron, angles 80 to 95°]", "Sc": "6 Cl at 2.49 Å [ScCl₆ octahedron]", "Cl": "1 Sc at 2.49 Å, 1 Ca at 2.71 Å and 1 Ag at 2.75 Å"}, "shortest_distances_of_other_pairs_Å": {"Ca–Sc": 3.84}, "lowest_mixture_of_other_formulas": [{"formula": "ScCl3", "space_group": "R-3", "share_of_atoms": 0.444, "formation_energy_eV_per_atom": -2.51, "structure_is_from": "the Materials Project"}, {"formula": "CaCl2", "space_group": "Pbca", "share_of_atoms": 0.333, "formation_energy_eV_per_atom": -2.808, "structure_is_by_analogy": true}, {"formula": "AgCl", "space_group": "Fm-3m", "share_of_atoms": 0.222, "formation_energy_eV_per_atom": -0.673, "structure_is_from": "the Materials Project"}], "energy_above_that_mixture_meV_per_atom": 15}, "notes_on_the_results": {"notes": ["Through its 6 Cl, Ag shares corners with 6 Ca and 6 Sc. Through its 6 Cl, Ca shares edges with 3 Sc, and corners with 6 Ag. Through its 6 Cl, Sc shares edges with 3 Ca, and corners with 6 Ag.", "The formation energy is relative to fcc Ag, fcc Ca, hcp Sc (ferromagnetic in r²SCAN+rVV10, unlike the real metal; the moments lower that metal by about 40 meV per Sc atom) and Cl₂ molecules.", "The CaCl₂ in the mixture lies 10 meV per atom below a measured form, which is in space group Pnnm (COD 1011280).", "No moments survive from a start with parallel spins.", "The band gap is indirect, from M to a point near k = (0.33, 0.33, 0.45). The least direct gap lies at a point near k = (0.34, 0.31, 0.43). Here k is in the reciprocal axes of the conventional cell."], "on_the_method": {"known_error": "On compounds with a large volume per atom in our tests, it missed measured formation enthalpies by 0.06 eV per atom and volumes by 1.7% on average. Its competing phases and elements may have used any of our builds. Put on one zero, their energies agreed within 0.13 meV per atom in nine of ten, but about one magnetic run in fifty ended in another state."}}, "run_times": {"relaxation_and_ground_state": ["The learned potential PET-MAD, first guess at the structure, which DFT may not use (18 atoms): 10 s on 4 vCPUs (AMD EPYC).", "r²SCAN+rVV10 single point (18 atoms, 32 k-points, spin-polarised): 36 s on 4 vCPUs (Intel Xeon).", "r²SCAN+rVV10 single point (18 atoms, 144 k-points): 12 s on 16 vCPUs (Intel Xeon).", "r²SCAN+rVV10 relaxation (18 atoms, 32 k-points, 5 steps): 11 s on 16 vCPUs (Intel Xeon).", "r²SCAN+rVV10 single point with band energies, 4 runs (18 atoms, 32 k-points): from 5 s (bands at 38 k-points) to 16 s (bands at 37 k-points) on 16 vCPUs, summing to 37 s.", "Together these used 19 vCPU-minutes."]}}